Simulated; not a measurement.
{"formula": "BaSrHfSnO6", "space_group": "F-43m", "property": "relaxed structure and formation energy", "method": {"name": "r²SCAN", "program": "dft", "known_error": "On oxides and halides in our tests, it missed measured formation enthalpies by 0.07 eV per atom and volumes by 1% on average. Its competing phases and elements may have used any of our builds. Put on one zero, their energies agreed within 0.13 meV per atom in nine of ten, but about one magnetic run in fifty ended in another state."}, "notes": ["The values with spin–orbit coupling rest on a further run, with no atom moved. All the others leave it out.", "The hull is built from a list of measured and predicted phases of these elements, in the same method. Most of those were relaxed by a learned potential and then loosely by DFT, which in a few left the potential's cell as it was.", "In our tests the cohesive energies of 22 transition metals missed by 0.4 eV per atom on average, and a compound carries its elements' errors in proportion.", "Our list of phases has no other structure of this formula, so none was compared.", "The relaxed crystal is itself among the listed phases, one from the Materials Project.", "The gap in r²SCAN is typically 20 to 30% too narrow, by our tests."], "caution": "Some of these results are doubtful; see the notes after them.", "values": {"formation_energy_eV_per_atom": -3.06, "energy_above_hull_meV_per_atom": 19, "cohesive_energy_eV_per_atom": 6.11, "band_gap_eV": 4.88, "gap_is_direct": true, "least_direct_gap_eV": 4.88, "density_g_per_cm3": 7.33, "volume_Å3_per_atom": 14.0, "magnetic_order": "none", "formation_energy_with_spin_orbit_eV_per_atom": -3.056, "band_gap_with_spin_orbit_eV": 4.88, "least_direct_gap_with_spin_orbit_eV": 4.88, "dimensions_of_bonding": 3, "is_polar": false, "nearest_neighbours_Å": {"Sn–O": 2.05, "Hf–O": 2.07, "Ba–O": 2.91, "Sr–O": 2.91}, "neighbours": {"Ba": "12 O at 2.91 Å [BaO₁₂ cuboctahedron]", "Sr": "12 O at 2.91 Å [SrO₁₂ cuboctahedron]", "Hf": "6 O at 2.07 Å [HfO₆ octahedron]", "Sn": "6 O at 2.05 Å [SnO₆ octahedron]", "O": "1 Sn at 2.05 Å, 1 Hf at 2.07 Å (Sn–O–Hf 180°), 2 Ba at 2.91 Å and 2 Sr at 2.91 Å"}, "shortest_distances_of_other_pairs_Å": {"Ba–Hf": 3.57, "Ba–Sn": 3.57, "Sr–Hf": 3.57, "Sr–Sn": 3.57}, "lowest_mixture_of_other_formulas": [{"formula": "Ba2HfSnO6", "space_group": "Fm-3m", "share_of_atoms": 0.5, "formation_energy_eV_per_atom": -3.077, "structure_is_from": "Alexandria"}, {"formula": "Sr2HfSnO6", "space_group": "P2_1/c", "share_of_atoms": 0.5, "formation_energy_eV_per_atom": -3.079, "structure_is_from": "Alexandria"}], "energy_above_that_mixture_meV_per_atom": 19}, "structure": {"cell": {"a": 8.242}, "sites": [["Ba", "4a", 0, 0, 0], ["Sr", "4b", 0.5, 0.5, 0.5], ["Hf", "4c", 0.25, 0.25, 0.25], ["Sn", "4d", 0.75, 0.75, 0.75], ["O", "24g", -0.0008, 0.25, 0.25]], "relaxed_in": "r²SCAN", "before_relaxation": {"source": "a calculated one from the Materials Project", "space_group": "F-43m", "cell": {"a": 8.319}, "sites": [["Ba", "4a", 0, 0, 0], ["Sr", "4b", 0.5, 0.5, 0.5], ["Hf", "4c", 0.25, 0.25, 0.25], ["Sn", "4d", 0.75, 0.75, 0.75], ["O", "24g", 0, 0.25, 0.25]]}}, "notes_on_the_results": {"notes": ["A learned potential took the relaxation's first steps, and DFT finished it. Its relaxation looked for no distortion of lower symmetry, except any that an order of spins or orbitals brings. A separate calculation of its harmonic phonons, in the same method, gave an imaginary mode. That may mean that the crystal would distort at 0 K. These values are for the structure as given.", "Through its 12 O, Ba shares faces with 6 Sr, 4 Hf and 4 Sn, and corners with 12 Ba. Through its 12 O, Sr shares faces with 6 Ba, 4 Hf and 4 Sn, and corners with 12 Sr. Through its 6 O, Hf shares faces with 4 Ba and 4 Sr, and corners with 6 Sn. Through its 6 O, Sn shares faces with 4 Ba and 4 Sr, and corners with 6 Hf.", "The formation energy is relative to bcc Ba, fcc Sr (ferromagnetic in r²SCAN, unlike the real metal; the moments lower that metal by about 8 meV per Sr atom), hcp Hf, grey Sn and O₂ molecules.", "No moments survive from a start with parallel spins.", "The band gap is direct, at Γ."]}, "run_times": {"relaxation_and_ground_state": ["The learned potential PET-MAD, first guess at the structure, which DFT may not use (10 atoms): 11 s on 4 vCPUs (Intel Xeon).", "r²SCAN single point, 3 runs (10 atoms): from 7 s (4×4×4 k-mesh) to 13 s (7×7×7 k-mesh) on 4 vCPUs (AMD EPYC), summing to 32 s.", "r²SCAN relaxation (10 atoms, 4×4×4 k-mesh, 5 steps): 10 s on 4 vCPUs (AMD EPYC).", "r²SCAN single point with band energies, 2 runs (10 atoms, 4×4×4 k-mesh): 7 s (bands at 2 k-points) and 21 s (bands at 32 k-points) on 4 vCPUs (AMD EPYC).", "r²SCAN+SOC single point with band energies (10 atoms, 4×4×4 k-mesh, bands at 7 k-points): 20 s on 4 vCPUs (AMD EPYC).", "Together these used 6.7 vCPU-minutes."]}}